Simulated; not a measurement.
{"formula": "LaCuZr2N4", "space_group": "Cmcm", "property": "band gap", "method": {"name": "HSE06, without phonons or spin–orbit coupling, but for the values that name the coupling", "program": "dft", "known_error": "In our tests on nine compounds of Cu with an early transition metal, HSE06 was usually too wide, by 0.3 eV on average, and in two such oxides of Ag it was within 0.25."}, "notes": ["HSE06's band edges were sought on its k-mesh, at points where the ground state's bands lie at or near their edges, and where its own levels pointed to a narrower gap. So a place that symmetry doesn't fix is usually taken from those bands, and is only rough.", "Coordinates of k are in the reciprocal axes of the conventional cell."], "values": {"band_gap_eV": 0.88, "gap_type": "indirect", "valence_top_at": "Γ", "conduction_bottom_at": "near k = (0, 0.75, 0)", "least_direct_gap_eV": 0.92, "least_direct_gap_at": "near k = (0, 0.83, 0)", "band_gap_with_spin_orbit_eV": 0.88}, "structure": {"cell": {"a": 3.328, "b": 11.035, "c": 11.243}, "sites": [["La", "4c", 0, 0.1023, 0.25], ["Cu", "4c", 0, 0.838, 0.25], ["Zr", "8f", 0, 0.3655, 0.0555], ["N", "4a", 0, 0, 0], ["N", "4c", 0, 0.4424, 0.25], ["N", "8f", 0, 0.264, 0.6066]], "relaxed_in": "r²SCAN", "starting_structure": "a calculated one from the Alexandria database"}, "ground_state": {"method": "r²SCAN", "program": "dft", "energy_above_hull_meV_per_atom": 0, "band_gap_eV": 0.33, "magnetic_order": "none"}, "notes_on_the_results": {"notes": ["Spin–orbit coupling doesn't change the gap in r²SCAN on this structure, and so is taken not to change HSE06's."]}, "run_times": {"this_property": ["HSE06 single point with band energies (16 atoms, 96 k-points, bands at 3 k-points): 44 s on 16 vCPUs (AMD EPYC).", "HSE06 single point (16 atoms, 96 k-points): 1.9 min on 16 vCPUs (AMD EPYC).", "r²SCAN+SOC single point with band energies (16 atoms, 80 k-points, with a search for the band edges over many further k-points): 23 s on 16 vCPUs (AMD EPYC).", "Together these used 49 vCPU-minutes.", "Of these, the runs added for a study of the band edges with spin–orbit coupling (methods run: r²SCAN+SOC) used 6.1 vCPU-minutes.", "A calculation may also rest on runs that weren't added for it."]}}